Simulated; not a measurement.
{"material": "amorphous Ca₀.₇Nb₀.₃O₁.₄₅ on InGaP₂", "family": "amorphous insulators on silicon, germanium and other cubic channels", "design": {"channel": "InGaP2", "host": "Ca", "guest": "Nb", "share": 0.3, "nitrogen": 0}, "what": "one cell of amorphous Ca₀.₇Nb₀.₃O₁.₄₅", "formula": "Ca28Nb12O58", "method": "Quenched from the melt with the learned potential PET-MAD, which also gave the vibrations, and relaxed with its cell in r²SCAN (our DFT code). The gap with vibrations is from one snapshot, so its difference from the gap at rest is noisy. A gap is at Γ. It passes over one filled level for every 20 anions, and up to as many empty ones that are spread over fewer than ten atoms. The number of empty levels that are passed over is 3 in r²SCAN, 3 in HSE06, and in dielectric-dependent PBE0 2 at rest and 2 in the snapshot. So those four gaps may not all end on the same level. With 2 empty levels passed over in each, and the same filled ones, the gaps would be 3.66, 4.70, 5.94 and 5.78 eV. Our DFT code is version 0.2.0, and VASP is version 6.6.1, in our patched build r10. PET-MAD gives forces in two ways, as the gradient of its energy and by a quicker direct prediction, which needn't agree with it. This cell was quenched with the gradient, and the glasses in the method's own check against measurements with the direct forces. The optical permittivity is from r²SCAN in VASP.", "check_against_measurements": {"summary": "This method failed its check, against internal photoemission from one group on 12 channels and photoemission from seven groups on silicon. Between channels, a change in the insulator's conduction edge over the channel's valence edge was 0.68 eV off (root mean square), where 0.5 was allowed and predicting no change gives 0.70. A change of insulator was 0.69 eV off for electrons, against 0.64, and 0.87 for holes, against 0.92. Without silica, both were about twice as far off as predicting no change. Against internal photoemission, the conduction edges of insulators other than silica lay 0.5 eV too low on silicon, on average, and 0.5 eV too high on germanium. Barriers for holes were 0.7 eV too high on average, and Al₂O₃'s and HfO₂'s on silicon 0.9 to 2.3 eV too high. Nine of the alloy channels weren't compared, SiGe among them. The channel's gap, which the barrier for electrons subtracts, is unchecked, as are the density, the permittivity and the bonds.", "properties": {}}, "caveats": ["By our own rule, a cell is partly crystallised if its cations' strongest Bragg peak is over half a perfect crystal's. Glassy ones have 0.15 to 0.4 of it, and some lie between.", "The hybrid's gaps of these glasses can miss those of real films by about 2 eV either way. Silica's is 9.9 eV against a measured 8.9 (Afanas'ev and Stesmans, 2000)."], "quench_ps": 14.1, "partly_crystallised": false, "density_g_cm3": 3.387, "optical_permittivity_zz": 3.285, "gap_ev": {"r2scan": 3.763, "hse06": 4.802, "dielectric_dependent_pbe0": 5.944, "dielectric_dependent_pbe0_with_vibrations": 5.783}, "cations": {"Ca": {"anions_around": 5.464, "median_bond_angstrom": 2.329}, "Nb": {"anions_around": 5.0, "median_bond_angstrom": 1.899}}, "largest_force_left_ev_angstrom": 0.044, "structure_from_learned_potential": {"lattice_angstrom": [[11.587, 0.0, 0.0], [0.0, 11.587, 0.0], [0.0, 0.0, 11.587]], "sites_fractional": [["O", 0.9928, 0.0477, 0.6541], ["O", 0.787, 0.9985, 0.9166], ["O", 0.2548, 0.3572, 0.3295], ["O", 0.5573, 0.3485, 0.2023], ["Ca", 0.1997, 0.4469, 0.6452], ["Nb", 0.8667, 0.7021, 0.2368], ["O", 0.226, 0.8926, 0.2633], ["Ca", 0.428, 0.6151, 0.5131], ["Ca", 0.6507, 0.3552, 0.0145], ["O", 0.9275, 0.2393, 0.4557], ["O", 0.5249, 0.9284, 0.7288], ["Ca", 0.0816, 0.6406, 0.4188], ["O", 0.7314, 0.1193, 0.6351], ["O", 0.5603, 0.5237, 0.9452], ["O", 0.4102, 0.1412, 0.2544], ["Ca", 0.3102, 0.1813, 0.4194], ["Nb", 0.5519, 0.1771, 0.1909], ["O", 0.4715, 0.1738, 0.732], ["Ca", 0.7306, 0.9016, 0.0806], ["Nb", 0.8481, 0.1378, 0.991], ["O", 0.7549, 0.8172, 0.2642], ["O", 0.5984, 0.0201, 0.1631], ["Ca", 0.6315, 0.3576, 0.3806], ["O", 0.8865, 0.0508, 0.131], ["Ca", 0.4109, 0.4718, 0.2659], ["Ca", 0.8986, 0.4392, 0.0884], ["Nb", 0.4757, 0.4937, 0.8144], ["O", 0.8427, 0.4974, 0.6388], ["Ca", 0.6595, 0.9694, 0.3514], ["O", 0.0362, 0.7014, 0.2118], ["O", 0.2408, 0.0652, 0.0692], ["Nb", 0.2008, 0.771, 0.6701], ["Nb", 0.2299, 0.9694, 0.9415], ["Ca", 0.4334, 0.7059, 0.9957], ["Ca", 0.6337, 0.0791, 0.804], ["Ca", 0.085, 0.9901, 0.1715], ["Nb", 0.9177, 0.3947, 0.5302], ["O", 0.2757, 0.6472, 0.3975], ["Ca", 0.7273, 0.6458, 0.9695], ["O", 0.0842, 0.9023, 0.9915], ["O", 0.358, 0.4094, 0.878], ["Nb", 0.874, 0.1226, 0.5695], ["Ca", 0.0842, 0.214, 0.7651], ["Ca", 0.8678, 0.1882, 0.2749], ["Ca", 0.4003, 0.9546, 0.1757], ["O", 0.1877, 0.8923, 0.7765], ["O", 0.1992, 0.6896, 0.0103], ["O", 0.3962, 0.4699, 0.6468], ["O", 0.6879, 0.7472, 0.7994], ["O", 0.4049, 0.6263, 0.1633], ["O", 0.3515, 0.7844, 0.6173], ["O", 0.4501, 0.6602, 0.7933], ["O", 0.8036, 0.47, 0.9142], ["O", 0.8735, 0.0237, 0.4406], ["O", 0.8028, 0.4288, 0.4244], ["Ca", 0.3393, 0.2244, 0.9717], ["Ca", 0.9581, 0.9377, 0.8285], ["O", 0.6016, 0.7605, 0.0597], ["O", 0.1693, 0.6248, 0.7181], ["Ca", 0.7656, 0.3547, 0.764], ["O", 0.8107, 0.2657, 0.0993], ["O", 0.4861, 0.2714, 0.4915], ["O", 0.1092, 0.8009, 0.5413], ["O", 0.2667, 0.0203, 0.5133], ["Nb", 0.0364, 0.7206, 0.0016], ["Nb", 0.557, 0.7726, 0.7207], ["O", 0.8871, 0.6655, 0.3935], ["O", 0.671, 0.1735, 0.3147], ["O", 0.9867, 0.7399, 0.8496], ["O", 0.592, 0.7174, 0.5759], ["O", 0.1198, 0.1479, 0.29], ["O", 0.1001, 0.4012, 0.802], ["O", 0.0578, 0.4674, 0.5098], ["O", 0.5584, 0.5432, 0.3899], ["O", 0.0145, 0.5597, 0.9942], ["O", 0.7361, 0.218, 0.8929], ["Ca", 0.2378, 0.7067, 0.2095], ["Ca", 0.1894, 0.4847, 0.9533], ["O", 0.3634, 0.8919, 0.9736], ["O", 0.5221, 0.2007, 0.0283], ["O", 0.9866, 0.1372, 0.9131], ["O", 0.7854, 0.5793, 0.175], ["Ca", 0.9604, 0.543, 0.8001], ["O", 0.4946, 0.8639, 0.3294], ["Ca", 0.5701, 0.7031, 0.2434], ["Ca", 0.3287, 0.8537, 0.4237], ["Nb", 0.4374, 0.2989, 0.6383], ["Ca", 0.3493, 0.0211, 0.6858], ["O", 0.0068, 0.3633, 0.2345], ["O", 0.5717, 0.3848, 0.7398], ["O", 0.9169, 0.2789, 0.6605], ["O", 0.2806, 0.2641, 0.6185], ["Ca", 0.7318, 0.6009, 0.4946], ["O", 0.2084, 0.3297, 0.0805], ["O", 0.8828, 0.7668, 0.0648], ["Nb", 0.1483, 0.2961, 0.2283], ["Ca", 0.0844, 0.9847, 0.4752], ["O", 0.2496, 0.1002, 0.8417]]}, "structure_after_r2scan": {"lattice_angstrom": [[11.271, 0.051, -0.117], [0.051, 11.838, 0.007], [-0.117, 0.007, 11.63]], "sites_fractional": [["O", 0.0026, 0.0458, 0.6465], ["O", 0.7927, 0.9974, 0.91], ["O", 0.2696, 0.3603, 0.3324], ["O", 0.5645, 0.345, 0.2005], ["Ca", 0.1992, 0.447, 0.6632], ["Nb", 0.867, 0.7039, 0.2374], ["O", 0.2158, 0.9031, 0.2812], ["Ca", 0.4222, 0.6048, 0.5086], ["Ca", 0.6491, 0.3484, 0.0099], ["O", 0.9293, 0.2409, 0.4501], ["O", 0.5271, 0.9169, 0.7321], ["Ca", 0.077, 0.6316, 0.4223], ["O", 0.7361, 0.092, 0.615], ["O", 0.5442, 0.5147, 0.9563], ["O", 0.4107, 0.1425, 0.2614], ["Ca", 0.3051, 0.1808, 0.4227], ["Nb", 0.5515, 0.1769, 0.192], ["O", 0.4748, 0.1659, 0.7283], ["Ca", 0.7283, 0.9032, 0.0721], ["Nb", 0.8539, 0.1355, 0.9859], ["O", 0.7602, 0.8251, 0.2571], ["O", 0.5984, 0.0234, 0.1616], ["Ca", 0.6288, 0.3517, 0.3838], ["O", 0.8835, 0.0499, 0.1259], ["Ca", 0.4194, 0.4725, 0.2488], ["Ca", 0.899, 0.4478, 0.0866], ["Nb", 0.4701, 0.4886, 0.8161], ["O", 0.8358, 0.4859, 0.6392], ["Ca", 0.6701, 0.9727, 0.347], ["O", 0.0356, 0.7021, 0.2235], ["O", 0.2425, 0.0706, 0.0711], ["Nb", 0.1972, 0.7618, 0.6891], ["Nb", 0.2304, 0.975, 0.9443], ["Ca", 0.4228, 0.707, 0.9962], ["Ca", 0.6425, 0.0698, 0.788], ["Ca", 0.0845, 0.0035, 0.1726], ["Nb", 0.9173, 0.3882, 0.5309], ["O", 0.2698, 0.662, 0.4014], ["Ca", 0.7181, 0.6412, 0.974], ["O", 0.0835, 0.9061, 0.9937], ["O", 0.3417, 0.4058, 0.8621], ["Nb", 0.8825, 0.1177, 0.5576], ["Ca", 0.0873, 0.2149, 0.7595], ["Ca", 0.8773, 0.1876, 0.2688], ["Ca", 0.399, 0.9603, 0.1822], ["O", 0.1929, 0.893, 0.7825], ["O", 0.1983, 0.6936, 0.0161], ["O", 0.4013, 0.4663, 0.644], ["O", 0.6946, 0.7325, 0.7954], ["O", 0.4043, 0.6358, 0.1683], ["O", 0.3459, 0.7777, 0.6259], ["O", 0.4537, 0.6538, 0.7961], ["O", 0.7948, 0.4684, 0.9146], ["O", 0.8939, 0.0246, 0.4253], ["O", 0.8035, 0.4277, 0.4223], ["Ca", 0.3305, 0.229, 0.9732], ["Ca", 0.9632, 0.9423, 0.818], ["O", 0.5976, 0.7626, 0.0563], ["O", 0.1845, 0.6178, 0.7477], ["Ca", 0.7714, 0.3508, 0.7689], ["O", 0.8305, 0.2674, 0.0901], ["O", 0.4857, 0.2682, 0.4989], ["O", 0.0958, 0.7819, 0.5632], ["O", 0.2686, 0.0178, 0.5147], ["Nb", 0.034, 0.7295, 0.9922], ["Nb", 0.5571, 0.7633, 0.7196], ["O", 0.8769, 0.6659, 0.3941], ["O", 0.6781, 0.1738, 0.313], ["O", 0.997, 0.7489, 0.8365], ["O", 0.5857, 0.7107, 0.5734], ["O", 0.1039, 0.175, 0.2666], ["O", 0.0799, 0.4008, 0.8045], ["O", 0.0597, 0.4645, 0.5207], ["O", 0.5562, 0.5372, 0.3866], ["O", 0.0049, 0.5723, 0.9863], ["O", 0.7343, 0.2111, 0.8896], ["Ca", 0.2355, 0.7187, 0.2177], ["Ca", 0.1823, 0.4938, 0.9473], ["O", 0.3628, 0.8938, 0.9842], ["O", 0.5156, 0.2034, 0.0317], ["O", 0.9947, 0.1323, 0.9077], ["O", 0.7815, 0.5865, 0.1699], ["Ca", 0.9464, 0.5505, 0.7973], ["O", 0.5, 0.868, 0.3283], ["Ca", 0.5726, 0.7086, 0.242], ["Ca", 0.3409, 0.8542, 0.433], ["Nb", 0.4359, 0.2943, 0.644], ["Ca", 0.3477, 0.015, 0.6899], ["O", 0.0225, 0.4111, 0.2399], ["O", 0.5704, 0.3751, 0.7553], ["O", 0.9103, 0.2672, 0.6548], ["O", 0.2729, 0.2654, 0.6262], ["Ca", 0.7269, 0.5933, 0.4942], ["O", 0.2161, 0.3503, 0.0816], ["O", 0.8828, 0.7679, 0.0599], ["Nb", 0.1522, 0.321, 0.2275], ["Ca", 0.0881, 0.9556, 0.4719], ["O", 0.2514, 0.1012, 0.8428]]}, "run_times": ["r²SCAN and HSE06 on the channel's crystal in our DFT code (8 atoms): 85 s on 16 vCPUs (Intel Xeon).", "melt and quench of the insulator on the channel with PET-MAD, 10 runs (232 atoms): 438 to 1,785 s each on 16 vCPUs (AMD EPYC, Intel Xeon).", "r²SCAN relaxation of the stack in our DFT code, 10 runs (232 atoms): 177 to 424 s each on 16 vCPUs (AMD EPYC, Intel Xeon).", "melt, quench and vibrations of the glass with PET-MAD, on its energy's gradient, 6 runs (98 atoms): 3,261 to 3,719 s each on 4 vCPUs (AMD EPYC).", "r²SCAN relaxation of the glass in our DFT code, 6 runs (98 atoms): 127 to 313 s each on 16 vCPUs (AMD EPYC).", "levels of the glass in our DFT code, once with HSE06 and twice with dielectric-dependent PBE0, 6 runs (98 atoms): 190 to 422 s each on 16 vCPUs (AMD EPYC, Intel Xeon)."]}